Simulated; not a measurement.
{"formula": "Sc8NiCu2", "space_group": "C2/m", "property": "plasma frequency and Fermi velocity", "method": {"name": "r²SCAN", "program": "The DFT code and BoltzTraP2 26.3.1", "known_error": "In our tests on 28 metals, its plasma frequencies missed the measured ones by 13% in the median and were mostly too high, most of all in the magnets Fe and FeSn, at 1.7 and 2.6 times the measured."}, "notes": ["BoltzTraP2 interpolated the bands from 704 irreducible k-points. The sums over the Fermi surface are at 300 K, without spin–orbit coupling. The plasma frequency is Drude's, unscreened. All electrons are taken to have one mean free path λ, which isn't calculated. Correlations that make electrons heavier are left out.", "These are the figures of the magnetic order that is given, and can change much with that order.", "The remaining notes are on the crystal's structure and ground state.", "r²SCAN can give a metal moments that are too large, or that the real one lacks, and can choose the wrong order."], "caution": "The crystal's structure or ground state is in some doubt; see the notes after the results.", "values": {"plasma_frequency_eV": 1.34, "rms_fermi_velocity_1e5_m_per_s": 1.59, "resistivity_times_mean_free_path_1e-16_ohm_m2": 47.7, "lowest_plasma_frequency_eV": 1.16, "highest_plasma_frequency_eV": 1.42, "resistivity_times_mean_free_path_along_best_axis_1e-16_ohm_m2": 40.9, "resistivity_times_mean_free_path_along_worst_axis_1e-16_ohm_m2": 67.6, "spin_polarisation_of_current_percent": 37}, "structure": {"cell": {"a": 15.855, "b": 4.723, "c": 6.218, "beta": 108.36}, "sites": [["Sc", "4i", 0.0923, 0, 0.4451], ["Sc", "4i", 0.1669, 0, 0.9733], ["Sc", "4i", 0.3024, 0, 0.6875], ["Sc", "4i", 0.4696, 0, 0.2113], ["Ni", "2a", 0, 0, 0], ["Cu", "4i", 0.3175, 0, 0.2886]], "relaxed_in": "r²SCAN", "starting_structure": "a calculated one from the Alexandria database"}, "ground_state": {"method": "r²SCAN", "program": "dft", "energy_above_hull_meV_per_atom": 19, "magnetic_order": "ferromagnetic", "kind_of_order_is_decided_in_this_method": false}, "notes_on_the_results": {"notes": ["The plasma frequency is 1.16 eV at 18° from the normal to the ab plane and 1.42 across that direction, with a root mean square of 1.34.", "The resistivity times λ is 40.9 × 10⁻¹⁶ Ω m² along b, 42.2 at 13° from a and 67.6 at 13° from the normal to the ab plane, with a harmonic mean of 47.7.", "The mean plasma frequency is 1.10 eV for the majority spin and 0.75 eV for the minority spin, which add in squares. In these sums the two spins have 0.41 and 0.13 states per eV and atom, with root-mean-square velocities of 1.51 and 1.82 × 10⁵ m/s. With one relaxation time, the current's spin polarisation is 37%, in favour of the majority spin.", "The remaining notes are on the crystal's structure and ground state.", "The magnetic order is undecided, since the lowest states are too close to rank with confidence."]}, "run_times": {"this_property": ["r²SCAN single point with band energies, 6 runs (11 atoms, 432 k-points, spin-polarised): from 44 s (bands at 104 k-points) to 83 s (bands at 352 k-points) on 16 vCPUs (AMD EPYC), summing to 5.8 min.", "BoltzTraP2, band interpolation and Boltzmann transport, 3 runs (11 atoms, 16 bands): from 5 s (104 irreducible k-points) to 9 s (704 irreducible k-points) on 4 vCPUs (AMD EPYC), summing to 20 s.", "Together these used 94 vCPU-minutes."]}}